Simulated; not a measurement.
{"formula": "UTi2O6", "space_group": "C2/m", "property": "phonon spectrum", "method": {"name": "harmonic phonons by finite displacements in r²SCAN+U", "program": "Our DFT code for the forces and phonopy 4.13 for the interpolation, with our own scripts for the force constants and sums", "known_error": "In our tests of r²SCAN, 11 of 136 crystals with a measured structure had an imaginary mode, and in 7 crystals whose lowest mode was at 20i to 73i cm⁻¹, VASP's lay within 9 cm⁻¹ of it."}, "notes": ["The force constants are from frozen waves at 6 distinct wavevectors, on a superlattice that is at least 7 Å across.", "The LO–TO splitting is from Born charges and ε∞ found by perturbation theory in our DFT code with PBEsol+U, on the crystal as relaxed in PBEsol+U, with a U of 4 eV on uranium, so the longitudinal modes and the highest frequency are less sure than the rest.", "The optical frequencies at Γ are without the shift of the longitudinal modes.", "The zone's boundary is listed only where a wave doubles the cell.", "The dispersion's lines are in the reciprocal axes of the conventional cell, and run from Γ up to the wave that doubles the primitive cell. A point with * is interpolated, which is least sure for the lowest branches, and can make a real mode imaginary. At ζ = 0 the longitudinal modes have their shift for that direction. On a superlattice under 10 Å across, a low mode with * can be off by half or more, as one was in our test of HfVGe.", "A negative frequency is an imaginary one.", "Wavevectors q are in the reciprocal axes of the conventional cell.", "The vibrations are calculated without spin–orbit coupling, which can shift them with such heavy atoms.", "The remaining notes are on the crystal's structure and ground state.", "The ground state's moments on uranium are the spins alone, without the orbital moments that spin–orbit coupling brings. The real moments on uranium, and their order, may be quite different, or they may vanish.", "In our tests on UO₂, CeO₂ and CeF₃, the gap in r²SCAN+U was about 1 to 3 eV too narrow (against the measured gaps in Chen and Kaltsoyannis, J. Phys. Chem. C 126, 11426, 2022; Lukens et al., Chemical Science, 2023; and Itoh et al., Journal of Luminescence, 2009).", "With spin–orbit coupling a gap in r²SCAN+U is usually too narrow, so it needn't be nearer the real one than the gap without.", "r²SCAN+U can choose the wrong magnetic order, or give one to a crystal that really has none."], "caution": "Some of these results are doubtful; see the notes after them.", "structure": {"cell": {"a": 9.867, "b": 3.792, "c": 6.914, "beta": 118.93}, "sites": [["U", "2a", 0, 0, 0], ["Ti", "4i", 0.1778, 0, 0.6102], ["O", "4i", 0.0235, 0, 0.6929], ["O", "4i", 0.2796, 0, 0.4052], ["O", "4i", 0.348, 0, 0.8947]], "relaxed_in": "r²SCAN+U (U = 1 eV on uranium and 1.4 eV on Ti)", "starting_structure": "a measured one from the Crystallography Open Database"}, "values": {"has_imaginary_modes": null, "most_imaginary_frequency_cm-1": null, "most_imaginary_at": null, "highest_frequency_cm-1": null, "optical_frequencies_at_gamma_cm-1": null, "highest_longitudinal_frequency_at_gamma_cm-1": null, "frequencies_at_zone_boundary_cm-1": null, "dispersion_cm-1": null, "density_of_states": null, "mean_frequency_cm-1": null, "zero_point_energy_meV_per_atom": null, "vibrational_entropy_J_per_K_mol_atoms": null, "isochoric_heat_capacity_J_per_K_mol_atoms": null}, "ground_state": {"method": "r²SCAN+U", "program": "our DFT code", "energy_above_hull_meV_per_atom": 0, "magnetic_order": "ferromagnetic", "kind_of_order_is_decided_in_this_method": false}, "notes_on_the_results": {"notes": ["There are imaginary modes at 6 of the 6 wavevectors that were calculated. The lowest calculated mode is 778i cm⁻¹ at Γ. It has 100% of its kinetic energy on O, and moves the atoms mostly along b. O moves furthest. So the crystal, as calculated, would distort at 0 K. But the noise in the force constants is put at 5.06 eV/Å², far above the usual. With a Hubbard U that can mean that the slightest shifts rearrange the electrons, so that the forces aren't proportional to them. The size of that frequency then means little.", "The sums over the modes don't count as values, since they need every mode to be real. With every imaginary mode, which is 6.9% of all, taken as a real one of the same size, the sums over the zone give a mean frequency of 376 cm⁻¹, a zero-point energy of 70.0 meV per atom, and at 298 K an entropy of 18.2 and a heat capacity of 18.6 J/(K·mol of atoms).", "With a Hubbard U, so large an imaginary mode, beside unusually noisy force constants, probably means that the electrons' calculated state is itself unstable, or nearly so, to an order of charges or orbitals that its cell or symmetry leaves out. It then doesn't show that the real crystal distorts. So none of its frequencies counts as a value.", "The forces are those of its calculated ferromagnetic order at 0 K.", "The remaining notes are on the crystal's structure and ground state.", "The magnetic order is undecided, since the lowest states are too close to rank with confidence.", "The gap depends on the order: in r²SCAN+U and on the same k-points, another state, with opposed spins and no net moment, has a gap that is 0.06 eV wider."]}, "run_times": {"this_property": ["Our DFT code, r²SCAN+U single point (9 atoms, 240 k-points, spin-polarised): 68 s on 4 vCPUs (AMD EPYC).", "Our DFT code, r²SCAN+U single point, 80 runs (spin-polarised): from 94 s to 10 min (both of those: 18 atoms, 120 k-points) on 16 vCPUs (AMD EPYC), summing to 9.3 h.", "Our DFT code, PBEsol+U single point, 6 runs (9 atoms, spin-polarised): from 8 s (60 k-points, light settings) to 2.1 min (90 k-points) on 4 vCPUs (AMD EPYC), summing to 3.5 min.", "Our DFT code, PBEsol+U search for the lowest filling of the orbitals, 3 runs (9 atoms, spin-polarised, light settings): from 10 s to 49 s (both of those: 24 k-points) on 4 vCPUs (AMD EPYC), summing to 1.8 min.", "Our DFT code, PBEsol+U relaxation (9 atoms, 100 k-points, spin-polarised, 13 steps): 5.8 min on 4 vCPUs (AMD EPYC).", "Our DFT code, PBEsol+U relaxation, 3 runs (9 atoms, spin-polarised): from 35 s (90 k-points, 5 steps) to 95 s (378 k-points, 2 steps) on 16 vCPUs (AMD EPYC), summing to 3.4 min.", "Our DFT code, PBEsol+U single point with band energies, 2 runs (9 atoms, 378 k-points, spin-polarised): 19 s (bands at 36 k-points) and 25 s (bands at 300 k-points) on 16 vCPUs (AMD EPYC).", "Our DFT code, PBEsol+U DFPT permittivity and Born charges with their ground state (9 atoms, 140 k-points, 192-point k-mesh for the field's response in a reduced basis, 720-point k-mesh for the sum of the electric susceptibility, spin-polarised): 92 s on 16 vCPUs (AMD EPYC).", "phonopy, phonon spectrum and thermal properties from given force constants (9 atoms): 4 s on 4 vCPUs (AMD EPYC).", "phonopy, phonon density of states from given force constants (9 atoms): 2 s on 4 vCPUs (AMD EPYC).", "phonopy, phonon dispersion from given force constants (9 atoms): 1 s on 4 vCPUs (AMD EPYC).", "Together these used 151 vCPU-hours."]}}